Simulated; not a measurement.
{"material": "Pm-3m RuAl(110) on P2₁/m NbSe₃(10-1)", "family": "joints between two conductors", "design": {"substrate": "NbSe3", "film": "RuAl", "fit": 1}, "method": "One abrupt interface between two stoichiometric slabs in vacuum, at 0 K, with the film strained to the substrate. Indices are on the axes of each space group's standard setting. Each crystal was relaxed beforehand in r²SCAN+rVV10 in VASP. The learned potential PET-MAD ranked its faces and endings, and with D3 chose the arrangement, and but for magnetic metals and some other magnets set the film's thinning and inner displacements and each slab's far face, which DFT holds as they are. r²SCAN+rVV10 in our DFT code (PAW, 480 eV, dipole correction) relaxed up to 6 Å on each side of the interface, and the same atoms of each slab alone, for up to three pairs of endings. The values are those of the pair with the highest work of separation less the cost of its two cuts, which is the potential's less what the bare slabs gain in DFT.", "check_against_measurements": {"summary": "The works were compared with published values for 30 pairs. The 6 pairs of solid elements, whose values rest on estimated surface energies, were 0.27 J/m² off (root mean square), but the 24 of a metal on a carbide, nitride or boride, mostly measured as liquid drops and then raised by 28% (the median by which the solid metals' calculated surface energies exceed their liquids' measured surface tensions), were 1.3 J/m² too high on average, and their differences hardly beat predicting none (1.15 against 1.26 J/m²). The work functions of 41 faces, nearly all of elements, were 0.31 eV off, and 0.11 eV too low on average. Works between other compounds, and the distance, are unchecked. About a fifth of the library was added after this comparison: most of its magnets, ordered alloys and semimetals, every crystal of over 24 atoms, and those with Pr, Nd or a noble gas.", "properties": {"work of separation": {"bar": "missed, with an error in a change of 1.18 J/m², against a bar of 0.45 and 1.44 for predicting no change", "least_change_taken_as_resolved": "1.45 J/m²"}, "contact potential": {"bar": "missed, with an error in a change of 0.41 eV, against a bar of 0.30 and 0.82 for predicting no change", "least_change_taken_as_resolved": "0.45 eV"}}}, "warnings": ["Nothing tests how far the two crystals would react in time, or whether this interface could be grown. Other faces, endings or oxygen contents can give very different values."], "caution": "Some of these results are doubtful; see the notes after them.", "substrate": {"formula": "NbSe3", "space_group": "P2_1/m", "lattice_lengths_A": [10.082, 3.496, 15.575], "face": "(10-1)", "cells_in_the_ending": 1, "outer_planes_before_relaxing": "Se, Se₄ at 0.9 Å, Se at 1.5 Å, Nb₂ at 2.1 Å", "on_the_relaxed_bare_face": "each element's outermost atom lies at a depth of 0.0 Å for Se and 2.0 Å for Nb", "bare_work_function_eV": 4.75}, "film": {"formula": "RuAl", "space_group": "Pm-3m", "lattice_lengths_A": [2.979, 2.979, 2.979], "face": "(110)", "cells_in_the_ending": 1, "outer_planes_before_relaxing": "RuAl, RuAl at 2.1 Å", "on_the_relaxed_bare_face": "each element's outermost atom lies at a depth of 0.0 Å for Ru and 0.0 Å for Al", "note": "The lattice lengths are the unstrained crystal's, and the bare levels the strained film's.", "bare_work_function_eV": 4.84}, "fit": "9 cells of RuAl(110) on 2 of NbSe₃(10-1), with [1-1-2] along [010], in 109.9 Å² and 204 atoms; the film is strained by +1.5% and −4.2% in the plane and +1.2% along its normal", "values": {"work_of_separation_J_per_m2": 1.28, "shortest_distance_across_A": 2.3, "contact_potential_eV": 0.1}, "standard_errors": {}, "definitions": {"work_of_separation_J_per_m2": "The energy to part the interface into two relaxed slabs, with the film still strained.", "shortest_distance_across_A": "The shortest distance between an atom of the substrate and one of the film.", "contact_potential_eV": "The film's work function less the substrate's, on the bare faces that join."}, "search": ["the learned potential PET-MAD, with D3's dispersion, relaxed 32 placings, and has a work of separation of 1.53 J/m² for this one", "NbSe₃ ends, before relaxing and in one cell of its face, in Se, Se₄ at 0.9 Å, Se at 1.5 Å, Nb₂ at 2.1 Å", "RuAl ends, before relaxing and in one cell of its face, in RuAl, RuAl at 2.1 Å"], "other_endings": [], "bonding": "shortest distance across 2.30 Å (Ru–Se, the film's atom first); contacts within 1.17 times their covalent radii and 0.7 Å of both atoms' shortest: Ru–Se 13.7 per nm² at 2.30–2.68 Å, Al–Se 5.5 per nm² at 2.40–2.61 Å", "structure": {"cell_A": [[6.992, 0.0, 0.0], [0.0, 15.713, 0.0], [0.0, 0.0, 43.2]], "symbols": "Se Se Se Se Se Se Nb Nb Nb Se Se Se Se Se Se Nb Nb Nb Se Se Se Se Se Se Se Se Se Se Se Se Nb Nb Nb Se Se Se Se Se Se Nb Nb Nb Se Se Se Se Se Se Se Se Se Se Se Se Nb Nb Nb Se Se Se Se Se Se Nb Nb Nb Se Se Se Se Se Se Se Se Se Se Se Se Nb Nb Nb Se Se Se Se Se Se Nb Nb Nb Se Se Se Se Se Se Ru Al Ru Al Ru Al Ru Al Ru Al Ru Al Ru Al Ru Al Ru Al Ru Al Ru Al Ru Al Ru Al Ru Al Ru Al Ru Al Ru Al Ru Al Ru Al Ru Al Ru Al Ru Al Ru Al Ru Al Ru Al Ru Al Ru Al Ru Al Ru Al Ru Al Ru Al Ru Al Ru Al Ru Al Ru Al Ru Al Ru Al Ru Al Ru Al Ru Al Ru Al Ru Al Ru Al Ru Al Ru Al Ru Al Ru Al Ru Al Ru Al Ru Al Ru Al Ru Al Ru Al Ru Al", "substrate_atoms": 96, "positions_from_the_learned_potential_A": [[0.87, 10.44, 6.75], [2.62, 0.29, 7.55], [2.63, 3.04, 7.55], [2.62, 13.09, 7.68], [2.62, 5.49, 7.8], [0.87, 8.61, 8.26], [2.62, 10.56, 8.74], [0.87, 14.64, 8.95], [0.88, 4.13, 9.24], [0.87, 1.55, 10.15], [0.87, 11.93, 10.15], [0.87, 6.61, 10.43], [2.62, 14.7, 10.94], [2.62, 9.36, 11.22], [2.62, 4.04, 11.22], [2.62, 1.46, 12.12], [2.62, 6.66, 12.42], [0.87, 10.73, 12.63], [2.62, 12.69, 13.07], [0.87, 0.09, 13.55], [0.87, 8.2, 13.71], [0.87, 2.55, 13.82], [0.87, 5.29, 13.84], [2.62, 10.88, 14.62], [0.87, 13.8, 16.24], [2.62, 3.68, 17.01], [2.62, 6.41, 17.03], [2.62, 0.76, 17.14], [2.62, 8.88, 17.3], [0.87, 11.99, 17.78], [2.62, 13.95, 18.22], [0.87, 2.31, 18.43], [0.87, 7.5, 18.73], [0.88, 4.88, 19.61], [0.87, 15.34, 19.58], [0.9, 9.78, 20.31], [2.63, 2.34, 20.48], [2.62, 12.81, 20.61], [2.63, 7.21, 20.76], [2.8, 4.72, 21.47], [2.69, 9.41, 22.3], [0.69, 14.05, 21.97], [2.63, 0.14, 22.42], [1.04, 2.62, 23.97], [0.9, 11.08, 23.24], [0.78, 5.15, 23.14], [0.91, 8.03, 23.7], [2.63, 13.77, 23.71], [4.37, 10.44, 6.75], [6.12, 0.29, 7.55], [6.12, 3.04, 7.55], [6.12, 13.09, 7.68], [6.12, 5.49, 7.8], [4.37, 8.61, 8.26], [6.12, 10.56, 8.74], [4.37, 14.64, 8.95], [4.37, 4.13, 9.24], [4.37, 1.55, 10.15], [4.37, 11.93, 10.15], [4.37, 6.61, 10.43], [6.12, 14.7, 10.94], [6.12, 9.36, 11.22], [6.12, 4.04, 11.22], [6.12, 1.46, 12.12], [6.12, 6.66, 12.42], [4.37, 10.73, 12.63], [6.12, 12.69, 13.07], [4.37, 0.09, 13.55], [4.37, 8.2, 13.71], [4.37, 2.55, 13.82], [4.37, 5.29, 13.84], [6.12, 10.88, 14.62], [4.37, 13.8, 16.24], [6.12, 3.68, 17.01], [6.12, 6.41, 17.03], [6.12, 0.76, 17.14], [6.12, 8.88, 17.3], [4.37, 11.99, 17.78], [6.12, 13.95, 18.22], [4.37, 2.31, 18.43], [4.37, 7.5, 18.73], [4.32, 4.9, 19.43], [4.38, 15.34, 19.58], [4.37, 9.8, 20.3], [6.11, 2.38, 20.43], [6.14, 12.64, 20.54], [6.12, 7.23, 20.76], [5.89, 4.75, 21.4], [6.12, 9.43, 22.33], [4.56, 14.04, 21.96], [6.14, 0.27, 22.36], [4.3, 2.15, 24.07], [4.42, 11.21, 23.23], [4.4, 5.03, 23.37], [4.42, 7.96, 23.72], [6.12, 13.64, 24.1], [1.47, 6.3, 36.45], [6.13, 5.43, 36.43], [0.31, 4.56, 34.33], [0.31, 7.18, 34.35], [1.47, 6.31, 32.23], [6.13, 5.44, 32.21], [0.31, 4.59, 30.07], [0.3, 7.19, 30.07], [1.48, 6.33, 27.92], [6.14, 5.44, 27.88], [0.39, 4.48, 25.6], [0.27, 7.06, 25.92], [3.8, 4.56, 36.45], [1.47, 3.68, 36.43], [2.64, 2.81, 34.33], [2.64, 5.43, 34.35], [3.8, 4.56, 32.23], [1.47, 3.69, 32.21], [2.63, 2.85, 30.11], [2.64, 5.45, 30.09], [3.81, 4.57, 27.95], [1.46, 3.71, 27.95], [2.64, 2.72, 25.78], [2.63, 5.41, 25.93], [6.13, 8.05, 36.45], [3.8, 7.18, 36.43], [4.97, 6.31, 34.33], [4.97, 8.92, 34.35], [6.14, 8.05, 32.23], [3.8, 7.18, 32.21], [4.97, 6.33, 30.05], [4.97, 8.92, 30.07], [6.14, 8.06, 27.87], [3.81, 7.19, 27.85], [4.9, 6.25, 25.56], [5.03, 9.09, 25.89], [1.47, 11.54, 36.45], [6.13, 10.67, 36.43], [0.31, 9.8, 34.33], [0.31, 12.42, 34.35], [1.47, 11.55, 32.23], [6.13, 10.67, 32.21], [0.31, 9.78, 30.05], [0.31, 12.39, 30.12], [1.49, 11.51, 27.99], [6.15, 10.67, 27.88], [0.37, 9.86, 25.42], [0.36, 12.38, 26.02], [3.8, 9.79, 36.45], [1.47, 8.92, 36.43], [2.64, 8.05, 34.33], [2.64, 10.67, 34.35], [3.8, 9.8, 32.23], [1.47, 8.93, 32.21], [2.64, 8.05, 30.05], [2.65, 10.65, 30.1], [3.81, 9.79, 27.92], [1.47, 8.93, 27.84], [2.67, 8.13, 25.56], [2.68, 10.74, 25.88], [6.13, 13.29, 36.45], [3.8, 12.41, 36.43], [4.97, 11.54, 34.33], [4.97, 14.16, 34.35], [6.14, 13.29, 32.23], [3.8, 12.42, 32.21], [4.98, 11.51, 30.09], [4.97, 14.14, 30.15], [6.13, 13.25, 28.04], [3.83, 12.38, 27.99], [5.0, 11.66, 25.67], [4.87, 14.23, 26.15], [1.47, 1.06, 36.45], [6.13, 0.19, 36.43], [0.31, 15.04, 34.33], [0.31, 1.94, 34.35], [1.47, 1.07, 32.23], [6.13, 0.2, 32.21], [0.31, 15.03, 30.14], [0.3, 1.96, 30.14], [1.47, 1.08, 28.06], [6.15, 0.16, 28.1], [0.22, 15.02, 25.92], [0.25, 1.83, 26.08], [3.8, 15.03, 36.45], [1.47, 14.16, 36.43], [2.64, 13.29, 34.33], [2.64, 0.2, 34.35], [3.8, 15.04, 32.23], [1.47, 14.16, 32.21], [2.64, 13.26, 30.12], [2.63, 0.21, 30.17], [3.78, 15.05, 28.14], [1.44, 14.17, 28.05], [2.61, 13.36, 25.96], [2.58, 0.17, 26.05], [6.13, 2.81, 36.45], [3.8, 1.94, 36.43], [4.97, 1.07, 34.33], [4.97, 3.69, 34.35], [6.14, 2.82, 32.23], [3.8, 1.94, 32.21], [4.97, 1.09, 30.14], [4.96, 3.71, 30.11], [6.13, 2.83, 28.01], [3.79, 1.96, 28.05], [4.92, 1.03, 26.03], [5.01, 3.72, 25.94]], "relaxed_positions_A": [[0.87, 10.44, 6.75], [2.62, 0.29, 7.55], [2.63, 3.04, 7.55], [2.62, 13.09, 7.68], [2.62, 5.49, 7.8], [0.87, 8.61, 8.26], [2.62, 10.56, 8.74], [0.87, 14.64, 8.95], [0.88, 4.13, 9.24], [0.87, 1.55, 10.15], [0.87, 11.93, 10.15], [0.87, 6.61, 10.43], [2.62, 14.7, 10.94], [2.62, 9.36, 11.22], [2.62, 4.04, 11.22], [2.62, 1.46, 12.12], [2.62, 6.66, 12.42], [0.87, 10.73, 12.63], [2.62, 12.69, 13.07], [0.87, 0.09, 13.55], [0.87, 8.2, 13.71], [0.87, 2.55, 13.82], [0.87, 5.29, 13.84], [2.62, 10.88, 14.62], [0.87, 13.8, 16.24], [2.62, 3.68, 17.01], [2.62, 6.41, 17.03], [2.62, 0.76, 17.14], [2.62, 8.88, 17.3], [0.87, 11.99, 17.78], [2.62, 13.95, 18.22], [0.87, 2.31, 18.43], [0.87, 7.5, 18.73], [0.86, 4.86, 19.59], [0.87, 15.33, 19.61], [0.91, 9.79, 20.32], [2.63, 2.34, 20.49], [2.62, 12.76, 20.6], [2.64, 7.21, 20.76], [2.75, 4.7, 21.51], [2.69, 9.45, 22.3], [0.7, 13.94, 22.01], [2.61, 0.08, 22.43], [1.08, 2.63, 23.97], [0.87, 11.13, 23.21], [0.76, 5.27, 23.14], [0.93, 8.08, 23.75], [2.62, 13.74, 23.76], [4.37, 10.44, 6.75], [6.12, 0.29, 7.55], [6.12, 3.04, 7.55], [6.12, 13.09, 7.68], [6.12, 5.49, 7.8], [4.37, 8.61, 8.26], [6.12, 10.56, 8.74], [4.37, 14.64, 8.95], [4.37, 4.13, 9.24], [4.37, 1.55, 10.15], [4.37, 11.93, 10.15], [4.37, 6.61, 10.43], [6.12, 14.7, 10.94], [6.12, 9.36, 11.22], [6.12, 4.04, 11.22], [6.12, 1.46, 12.12], [6.12, 6.66, 12.42], [4.37, 10.73, 12.63], [6.12, 12.69, 13.07], [4.37, 0.09, 13.55], [4.37, 8.2, 13.71], [4.37, 2.55, 13.82], [4.37, 5.29, 13.84], [6.12, 10.88, 14.62], [4.37, 13.8, 16.24], [6.12, 3.68, 17.01], [6.12, 6.41, 17.03], [6.12, 0.76, 17.14], [6.12, 8.88, 17.3], [4.37, 11.99, 17.78], [6.12, 13.95, 18.22], [4.37, 2.31, 18.43], [4.37, 7.5, 18.73], [4.31, 4.91, 19.47], [4.39, 15.34, 19.6], [4.39, 9.82, 20.32], [6.11, 2.36, 20.45], [6.11, 12.63, 20.51], [6.1, 7.23, 20.75], [5.92, 4.69, 21.42], [6.12, 9.44, 22.35], [4.53, 13.97, 22.0], [6.15, 0.19, 22.42], [4.25, 2.07, 24.1], [4.41, 11.22, 23.25], [4.42, 4.97, 23.37], [4.45, 7.94, 23.74], [6.08, 13.59, 24.15], [1.48, 6.32, 36.5], [6.14, 5.44, 36.48], [0.31, 4.57, 34.38], [0.31, 7.19, 34.4], [1.48, 6.32, 32.28], [6.14, 5.45, 32.27], [0.31, 4.6, 30.11], [0.31, 7.2, 30.11], [1.49, 6.34, 27.96], [6.15, 5.46, 27.9], [0.4, 4.5, 25.57], [0.27, 7.09, 25.95], [3.81, 4.57, 36.5], [1.48, 3.7, 36.48], [2.64, 2.83, 34.38], [2.64, 5.45, 34.4], [3.81, 4.58, 32.28], [1.48, 3.7, 32.27], [2.63, 2.87, 30.15], [2.64, 5.47, 30.13], [3.82, 4.58, 27.99], [1.48, 3.74, 27.98], [2.66, 2.74, 25.81], [2.64, 5.44, 25.97], [6.14, 8.06, 36.5], [3.81, 7.19, 36.48], [4.97, 6.32, 34.38], [4.98, 8.94, 34.4], [6.14, 8.07, 32.28], [3.81, 7.19, 32.27], [4.98, 6.34, 30.08], [4.97, 8.92, 30.11], [6.14, 8.08, 27.9], [3.82, 7.2, 27.86], [4.93, 6.22, 25.6], [5.04, 9.1, 25.91], [1.48, 11.55, 36.5], [6.14, 10.68, 36.48], [0.31, 9.81, 34.38], [0.31, 12.43, 34.4], [1.48, 11.56, 32.28], [6.14, 10.69, 32.27], [0.31, 9.79, 30.09], [0.32, 12.41, 30.16], [1.5, 11.53, 28.04], [6.15, 10.68, 27.91], [0.36, 9.9, 25.42], [0.36, 12.39, 26.06], [3.81, 9.81, 36.5], [1.48, 8.94, 36.48], [2.64, 8.07, 34.38], [2.64, 10.68, 34.4], [3.81, 9.81, 32.28], [1.48, 8.94, 32.27], [2.64, 8.06, 30.08], [2.66, 10.66, 30.14], [3.82, 9.81, 27.95], [1.48, 8.94, 27.86], [2.67, 8.14, 25.57], [2.68, 10.74, 25.93], [6.14, 13.3, 36.5], [3.81, 12.43, 36.48], [4.97, 11.56, 34.38], [4.98, 14.18, 34.4], [6.14, 13.31, 32.28], [3.81, 12.43, 32.27], [4.99, 11.52, 30.13], [4.99, 14.15, 30.19], [6.14, 13.27, 28.07], [3.84, 12.39, 28.03], [5.01, 11.68, 25.7], [4.86, 14.25, 26.2], [1.48, 1.08, 36.5], [6.14, 0.21, 36.48], [0.31, 15.05, 34.38], [0.31, 1.96, 34.4], [1.48, 1.08, 32.28], [6.14, 0.21, 32.27], [0.32, 15.04, 30.19], [0.31, 1.98, 30.18], [1.49, 1.1, 28.1], [6.16, 0.18, 28.15], [0.21, 15.04, 25.95], [0.27, 1.85, 26.1], [3.81, 15.05, 36.5], [1.48, 14.17, 36.48], [2.64, 13.3, 34.38], [2.64, 0.21, 34.4], [3.81, 15.05, 32.28], [1.48, 14.18, 32.27], [2.65, 13.28, 30.16], [2.63, 0.24, 30.22], [3.78, 15.07, 28.19], [1.43, 14.2, 28.1], [2.6, 13.37, 26.03], [2.59, 0.17, 26.11], [6.14, 2.82, 36.5], [3.81, 1.95, 36.48], [4.97, 1.08, 34.38], [4.98, 3.7, 34.4], [6.14, 2.83, 32.28], [3.81, 1.96, 32.27], [4.98, 1.1, 30.18], [4.97, 3.72, 30.15], [6.16, 2.85, 28.04], [3.81, 1.99, 28.08], [4.95, 1.03, 26.05], [5.03, 3.7, 25.99]], "largest_force_eV_per_A": 0.042}, "notes_on_the_results": {"warnings": ["The joined cell has rearranged, moving an atom of Se in NbSe₃ by 1.7 Å, and another search could end elsewhere."]}, "run_times": ["structure search with the learned potential PET-MAD and D3 (204 atoms): 308 s on 16 vCPUs (Intel Xeon).", "r²SCAN+rVV10 relaxation of a slab in our DFT code, 3 runs (96 to 204 atoms): 167 to 676 s each on 16 vCPUs (Intel Xeon).", "r²SCAN+rVV10 single point of a slab in our DFT code (204 atoms): 271 s on 60 vCPUs (AMD EPYC).", "r²SCAN+rVV10 single point of a slab in our DFT code, 2 runs (96 to 108 atoms): 200 to 215 s each on 16 vCPUs (Intel Xeon)."]}